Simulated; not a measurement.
{"formula": "Ba3(BO3)(PO4)", "space_group": "P6_3mc", "property": "large polarons", "method": {"name": "r²SCAN, by Fröhlich's model and Feynman's solution of it, from the band masses, the Born charges and the vibrations at Γ", "program": "dft", "known_error": "In our tests on six simple semiconductors and halides, the electrons' coupling lay within 20% of the value that follows from measurements in five (listed by Devreese, arXiv:cond-mat/0004497) and was half of it in CuCl (whose measured phonon we took from memory), and holes, edges of d or f bands and compounds of Pb, Bi or Po weren't tested."}, "notes": ["Masses are in electron masses, at the polar phonons' energy from each band edge, and α is the Fröhlich coupling. The model leaves out short-range forces, which can trap a carrier whatever its α.", "The remaining notes are on the crystal's structure and ground state.", "The gap in r²SCAN is typically 20 to 30% too narrow, by our tests."], "caution": "Some of these results are doubtful; see the notes after them.", "values": {"electron_frohlich_coupling": 4.03, "electron_polaron_binding_meV": 175, "electron_polaron_mass_m_e": 1.8, "hole_frohlich_coupling": 8.28, "hole_polaron_binding_meV": null, "hole_polaron_mass_m_e": null, "mean_longitudinal_polar_phonon_meV": 41}, "structure": {"cell": {"a": 5.521, "c": 14.723}, "sites": [["Ba", "2a", 0, 0, 0], ["Ba", "2b", "1/3", "2/3", 0.1213], ["Ba", "2b", "1/3", "2/3", 0.8374], ["B", "2b", "1/3", "2/3", 0.4787], ["P", "2a", 0, 0, 0.2231], ["O", "2a", 0, 0, 0.3276], ["O", "6c", 0.1511, 0.8489, 0.6866], ["O", "6c", 0.4786, 0.5214, 0.478]], "relaxed_in": "r²SCAN", "starting_structure": "a calculated one from the Materials Project"}, "ground_state": {"method": "r²SCAN", "program": "dft", "energy_above_hull_meV_per_atom": 29, "magnetic_order": "none"}, "notes_on_the_results": {"notes": ["ε∞ is 2.99 and ε₀ is 12.4, and 1/ε∞ − 1/ε₀, as a mean over directions, is 0.253. The longitudinal polar modes that screen most lie between 18 and 150 meV. One mean stands for them only roughly.", "Electrons, at Γ: the conductivity mass is 0.68, and α uses ⟨√m⟩² = 0.68. Summed over the polar modes, α is 4.03, and with a mean phonon of 41 meV the length √(ħ/2mω) is 11.7 Å. The polaron is bound by 175 meV, and its mass is 1.8.", "Holes, at Γ: the conductivity mass is 2.3, and α uses ⟨√m⟩² = 2.9, over 2 bands. Summed over the polar modes, α is 8.28, and with a mean phonon of 41 meV the length √(ħ/2mω) is 5.6 Å. The polaron is bound by 421 meV, and its mass is 670. With the band's anisotropy, the coupling is taken to add to the polaron's mass as α = 12.07 would in a round band. The bands' mixing, which is left out, would make the polaron heavier. By direction and band, the masses run from about 1.4 to 33 or more, so one mass stands for them only roughly. The polaron's binding and mass count as no value, since so strongly coupled a carrier may well trap itself and hop, which a large polaron's model doesn't describe."]}, "run_times": {"this_property": ["r²SCAN DFPT Γ-point phonons, permittivity and Born charges with their ground state (24 atoms, 32 k-points, further k-points of its own for the field's response): 93 s on 16 vCPUs (AMD EPYC).", "r²SCAN single point with band energies (24 atoms, 32 k-points, bands at 42 k-points): 14 s on 16 vCPUs (AMD EPYC).", "Together these used 29 vCPU-minutes."]}}